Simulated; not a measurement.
{"formula": "LaMg3Cu8", "space_group": "R3m", "property": "Bader charges", "method": {"name": "r²SCAN, with Bader's analysis of the density", "program": "our DFT code", "known_error": "In our tests on over 100 crystals, our DFT code's and VASP's mean charges of an element differed by 0.01 e in the median, and by about 0.3 e at most, in perchlorates, where our DFT code's match a calculation with all the electrons."}, "notes": ["Sites are numbered by element in the order of the structure's list, and are given only where an element's atoms differ by 0.05 e or more.", "A Bader charge is not an oxidation state: in a salt it's usually smaller, and in an alloy it also counts how the atoms share the space.", "Our own script averages the atoms' charges, and gives any maximum of the density on a bond between two like atoms of a non-metal or metalloid to those atoms.", "Electrons between the atoms, as in an electride, count as an atom's unless the density has a maximum there."], "structure": {"cell": {"a": 5.017, "c": 25.198}, "sites": [["La", "3a", 0, 0, 0], ["Mg", "3a", 0, 0, 0.1293], ["Mg", "3a", 0, 0, 0.4953], ["Mg", "3a", 0, 0, 0.6114], ["Cu", "3a", 0, 0, 0.3093], ["Cu", "3a", 0, 0, 0.8119], ["Cu", "9b", 0.1661, 0.8339, 0.3991], ["Cu", "9b", 0.1684, 0.8316, 0.8918]], "relaxed_in": "r²SCAN", "starting_structure": "a calculated one from the Alexandria database"}, "values": {"mean_charges_e": {"La": 1.2, "Mg": 1.52, "Cu": -0.72}, "charges_of_unlike_sites_e": {"Mg1": 1.54, "Mg2": 1.56, "Mg3": 1.46, "Cu1": -0.74, "Cu2": -0.71, "Cu3": -0.65, "Cu4": -0.78}, "mean_basin_volumes_Å3": {"La": 21.1, "Mg": 6.5, "Cu": 17.8}}, "ground_state": {"method": "r²SCAN", "program": "our DFT code", "energy_above_hull_meV_per_atom": 31, "magnetic_order": "none"}, "run_times": {"this_property": ["Our DFT code, r²SCAN single point with Bader charges (12 atoms, 500 k-points): 62 s on 4 vCPUs (AMD EPYC)."]}}